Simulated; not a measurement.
{"material": "amorphous SiO₂/largely crystalline HfO₂ with an oxide layer of 75% Mg and 25% Pr", "family": "dipole layers between amorphous silica and largely crystalline hafnia", "design": {"dopant": "Mg", "codopant": "Pr", "share": 25}, "added_cations_1e14_per_cm2": {"Mg": 5.44, "Pr": 1.81}, "method": "Learned potentials made this structure. NEP89 quenched the two films, and PET-MAD relaxed them, and then, with every mass set to 25 u, melted the middle of the stack at 5000 K, held it at 3200 K for 4.5 ps, cooled it to 1400 K in 9 ps and then to 100 K, and relaxed it. r²SCAN in our DFT code at 500 eV (PAW, Γ point, dipole correction) then relaxed it for up to 12 steps, towards 0.12 eV/Å. Atoms tagged 0 stayed where the potentials put them, and those tagged 2 moved as one body. The undoped stacks' and crystalline oxides' values were calculated beforehand in our DFT code, with the same PAW files. A threshold shift is the vacuum step of a blank, which is the same stack with a layer of HfO₂, less this stack's. The learned potential is poor for open 4f shells, so it melted La in place of Pr, and only the DFT relaxation tells the two apart. There Pr is trivalent, with its 4f electrons held in the core, so their levels are left out of the gap.", "check_against_measurements": "This method missed its check: for six elements, differences between mean shifts were 0.32 V off, where 0.25 was allowed and predicting no change gives 0.44. That supports a large change's direction, and not its size. The other quantities are unchecked. No measured shift was compared for Pr.", "limits": "There is no silicon channel, gate metal or fixed charge, and the layer was put at the interface by hand. The potentials have no explicit long-range electrostatics. PET-MAD's energies favour large dipoles more than r²SCAN's do, so it probably exaggerates differences between layers. The slab's free faces can set its gap. The melt's height is fixed by an assumed volume for each oxide, which the added thickness mostly repeats.", "note": "This is one small glass. Its step scatters from glass to glass by 0.6 to 1.2 V, depending on the layer, so only the mean of many is a prediction. A state's shares are as our DFT code divides it among the atoms, and another division would give other shares.", "caution": "Some of these results are doubtful; see the notes after them.", "zero_of_the_shifts": "The blank only adds HfO₂ to HfO₂, which should shift nothing, yet its vacuum step lies 0.26 ± 0.05 V from that of the stack with no layer, for an unknown cause. So the zero of these shifts is unsure by about that much, and those from the blank were mostly more negative than the measured ones.", "threshold_shift_of_all_cells_V": {"mean": -0.412, "standard_error": 0.072, "cells": 128, "mean_from_the_stack_with_no_layer": -0.147}, "r2SCAN": {"vacuum_step_hafnia_less_silica_eV": -2.004, "slab_gap_eV": 3.641, "highest_filled_state_shares": {"O": 0.94, "Si": 0.02, "Hf": 0.01, "Mg": 0.01, "Pr": 0.02}, "lowest_empty_state_shares": {"O": 0.4, "Si": 0.0, "Hf": 0.6, "Mg": 0.0, "Pr": 0.0}, "threshold_shift_V": 0.615, "largest_force_left_eV_per_angstrom": 0.08, "dopants": {"Mg": {"effective_coordination_number": 4.49, "oxygen_bond_angstrom": 2.061, "share_of_its_oxygens_on_Si": 0.38, "share_of_its_oxygens_on_Hf": 0.62}, "Pr": {"effective_coordination_number": 4.66, "oxygen_bond_angstrom": 2.378, "share_of_its_oxygens_on_Si": 0.6, "share_of_its_oxygens_on_Hf": 0.3}}, "Si_O_Si_bridges": 43, "oxygens_on_one_Si": 10, "O_O_bonds": 0}, "structure_from_the_learned_potentials": {"cell_angstrom": [10.5, 10.5, 28.0], "elements": "O O O Si O O Si Si O O O O O O Si O O Si Si O O O Si O O Si Si Si Si O O O Si Si O O O O O O O O O Si O Si O O O O O O Si Si Si O Si O Si O Si O O Si O Si Si O O O O O O O Hf O O O Hf O O O Hf O O O O Hf Hf Hf O Hf Hf Hf O Hf Hf O Hf O Hf Hf O O O Hf Hf O O O O O Hf O O O Hf O O O Hf Hf O Hf O Hf Hf O O O O O O O O O Hf O O O O O O O O O Mg Mg Pr Mg O O Mg Pr Mg O O O Mg O O", "tags": "00101011101100111000011000001111010101111000110011001100011111110000110021212221121112122211212111211121221221111212221222212111111222112222121211111111111111111", "positions_angstrom": [[1.993, 1.491, 8.709], [4.124, 2.274, 7.312], [2.184, 7.056, 11.598], [9.264, 4.665, 5.788], [9.008, 9.742, 10.415], [5.684, 2.677, 5.281], [4.922, 9.439, 9.314], [3.528, 3.516, 11.15], [7.907, 1.336, 9.911], [8.797, 4.752, 7.342], [6.999, 8.636, 12.199], [1.215, 5.757, 9.469], [2.145, 7.383, 7.772], [10.11, 0.345, 8.464], [6.352, 4.656, 10.744], [8.589, 7.325, 10.594], [3.528, 3.457, 9.554], [0.971, 0.713, 7.702], [4.201, 2.12, 5.706], [4.209, 0.537, 5.344], [8.827, 8.846, 5.797], [3.436, 2.026, 11.82], [8.628, 0.108, 9.099], [0.707, 1.694, 6.419], [6.186, 9.282, 5.777], [2.077, 8.446, 6.54], [9.853, 7.606, 6.107], [4.667, 9.713, 6.165], [4.131, 0.507, 11.741], [4.392, 7.622, 12.58], [7.385, 3.599, 11.448], [6.594, 4.473, 9.123], [0.854, 7.152, 8.737], [8.514, 2.62, 10.76], [7.365, 2.613, 7.411], [4.958, 4.193, 11.473], [4.688, 10.034, 7.754], [3.764, 8.434, 9.919], [10.41, 5.515, 11.691], [0.543, 8.213, 9.932], [3.041, 9.786, 12.011], [10.065, 7.369, 7.734], [2.804, 2.816, 5.133], [7.881, 3.848, 8.329], [4.814, 0.269, 10.278], [9.624, 2.236, 13.622], [1.689, 9.894, 7.144], [1.978, 3.761, 7.41], [9.545, 2.228, 11.936], [6.395, 6.226, 11.058], [3.549, 8.567, 5.864], [7.71, 10.076, 7.801], [3.369, 8.2, 11.5], [1.341, 5.7, 11.096], [2.926, 2.761, 8.279], [8.186, 3.61, 5.115], [1.425, 3.113, 6.025], [6.285, 8.568, 9.632], [0.005, 7.715, 13.934], [0.606, 8.744, 15.09], [7.02, 7.729, 10.883], [8.996, 3.702, 14.122], [5.182, 0.634, 12.958], [9.763, 8.401, 10.919], [9.304, 6.249, 5.371], [7.235, 2.443, 5.789], [7.643, 9.903, 6.19], [7.726, 0.898, 5.498], [9.009, 3.48, 9.465], [2.348, 4.5, 11.634], [0.268, 4.088, 5.454], [0.856, 7.983, 5.556], [8.294, 4.848, 22.833], [9.409, 8.304, 19.194], [1.75, 3.095, 22.457], [6.54, 8.224, 15.678], [8.292, 1.348, 22.828], [0.278, 10.096, 21.072], [9.665, 8.345, 21.358], [1.508, 1.353, 18.953], [4.112, 8.368, 19.14], [0.276, 3.097, 21.07], [5.215, 8.459, 17.115], [1.276, 3.177, 17.023], [9.465, 4.859, 19.211], [3.001, 10.103, 20.874], [1.589, 8.354, 18.84], [1.75, 10.096, 22.459], [1.751, 6.594, 22.453], [7.001, 6.596, 22.461], [1.371, 6.516, 17.124], [2.669, 3.04, 18.758], [4.416, 8.348, 21.355], [2.693, 10.172, 18.811], [3.045, 8.348, 22.825], [8.03, 9.949, 18.657], [8.131, 6.62, 18.827], [6.868, 8.082, 18.452], [6.997, 3.095, 22.458], [9.245, 6.604, 17.11], [8.093, 3.214, 18.77], [0.217, 4.839, 17.537], [0.602, 1.347, 22.885], [3.915, 10.13, 17.131], [3.045, 4.845, 22.823], [9.664, 1.346, 21.358], [2.516, 9.882, 15.414], [5.853, 8.35, 22.885], [5.526, 3.095, 21.067], [3.67, 8.334, 15.457], [8.992, 1.347, 19.092], [6.702, 4.997, 15.994], [5.075, 1.419, 16.992], [3.003, 6.598, 20.869], [1.398, 10.127, 17.056], [5.529, 6.598, 21.071], [4.412, 1.345, 21.358], [0.604, 4.849, 22.883], [6.033, 1.971, 15.35], [8.252, 10.096, 20.874], [7.0, 10.096, 22.457], [9.662, 4.846, 21.358], [8.295, 8.346, 22.831], [5.406, 4.664, 17.498], [0.604, 8.343, 22.884], [2.853, 6.597, 18.712], [0.199, 8.346, 17.349], [6.405, 2.732, 17.899], [1.615, 4.833, 18.995], [9.052, 7.024, 14.246], [4.411, 6.491, 17.277], [8.251, 6.596, 20.875], [0.279, 6.595, 21.063], [5.852, 4.846, 22.882], [4.093, 1.342, 19.143], [9.129, 3.355, 17.08], [4.416, 4.846, 21.353], [5.85, 1.345, 22.884], [2.998, 3.092, 20.87], [3.043, 1.348, 22.833], [4.129, 4.832, 19.238], [8.248, 3.1, 20.873], [9.357, 9.951, 17.222], [5.531, 10.097, 21.065], [0.614, 2.092, 14.199], [8.571, 1.142, 14.197], [0.029, 1.288, 17.548], [4.581, 2.265, 14.008], [7.028, 9.947, 13.935], [9.787, 5.283, 13.416], [0.986, 6.408, 14.015], [6.902, 5.032, 18.839], [7.658, 3.201, 15.494], [3.345, 6.177, 14.028], [2.112, 2.82, 15.179], [6.399, 10.433, 17.596], [3.972, 3.197, 17.178], [3.334, 1.191, 15.221], [7.721, 6.656, 15.584], [10.278, 8.497, 12.483], [3.527, 3.943, 14.351]]}, "structure_after_r2SCAN": {"cell_angstrom": [10.5, 10.5, 28.0], "elements": "O O O Si O O Si Si O O O O O O Si O O Si Si O O O Si O O Si Si Si Si O O O Si Si O O O O O O O O O Si O Si O O O O O O Si Si Si O Si O Si O Si O O Si O Si Si O O O O O O O Hf O O O Hf O O O Hf O O O O Hf Hf Hf O Hf Hf Hf O Hf Hf O Hf O Hf Hf O O O Hf Hf O O O O O Hf O O O Hf O O O Hf Hf O Hf O Hf Hf O O O O O O O O O Hf O O O O O O O O O Mg Mg Pr Mg O O Mg Pr Mg O O O Mg O O", "tags": "00101011101100111000011000001111010101111000110011001100011111110000110021212221121112122211212111211121221221111212221222212111111222112222121211111111111111111", "positions_angstrom": [[1.993, 1.491, 8.709], [4.124, 2.274, 7.312], [1.985, 7.079, 11.597], [9.264, 4.665, 5.788], [8.904, 9.73, 10.353], [5.684, 2.677, 5.281], [4.794, 9.418, 9.295], [3.508, 3.54, 11.103], [7.866, 1.353, 9.888], [8.797, 4.752, 7.342], [6.925, 8.61, 12.219], [1.249, 5.751, 9.419], [2.145, 7.383, 7.772], [10.11, 0.345, 8.464], [6.364, 4.612, 10.79], [8.418, 7.296, 10.466], [3.537, 3.516, 9.518], [0.971, 0.713, 7.702], [4.201, 2.12, 5.706], [4.209, 0.537, 5.344], [8.827, 8.846, 5.797], [3.239, 2.05, 11.74], [8.608, 0.137, 9.063], [0.707, 1.694, 6.419], [6.186, 9.282, 5.777], [2.077, 8.446, 6.54], [9.853, 7.606, 6.107], [4.667, 9.713, 6.165], [3.892, 0.5, 11.633], [4.232, 7.668, 12.454], [7.491, 3.637, 11.499], [6.614, 4.45, 9.173], [0.854, 7.152, 8.737], [8.535, 2.596, 10.733], [7.365, 2.613, 7.411], [5.012, 3.989, 11.499], [4.688, 10.034, 7.754], [3.579, 8.448, 9.845], [10.336, 5.286, 11.498], [0.451, 8.195, 9.905], [2.773, 9.814, 11.886], [10.065, 7.369, 7.734], [2.804, 2.816, 5.133], [7.881, 3.848, 8.329], [4.636, 0.272, 10.214], [9.51, 1.977, 13.564], [1.689, 9.894, 7.144], [1.978, 3.761, 7.41], [9.54, 2.08, 11.895], [6.295, 6.172, 11.146], [3.549, 8.567, 5.864], [7.71, 10.076, 7.801], [3.169, 8.23, 11.419], [1.275, 5.665, 11.035], [2.926, 2.761, 8.279], [8.186, 3.61, 5.115], [1.425, 3.113, 6.025], [6.118, 8.528, 9.674], [-0.444, 7.525, 13.736], [-0.109, 8.635, 14.889], [6.878, 7.702, 10.908], [9.172, 3.502, 14.108], [4.934, 0.611, 12.841], [9.598, 8.356, 10.792], [9.304, 6.249, 5.371], [7.235, 2.443, 5.789], [7.643, 9.903, 6.19], [7.726, 0.898, 5.498], [9.029, 3.455, 9.445], [2.4, 4.591, 11.596], [0.268, 4.088, 5.454], [0.856, 7.983, 5.556], [7.474, 4.81, 22.384], [8.62, 8.295, 18.767], [0.93, 3.058, 22.008], [5.809, 8.045, 15.316], [7.472, 1.311, 22.38], [-0.542, 10.059, 20.623], [8.845, 8.308, 20.909], [0.697, 1.412, 18.558], [3.362, 8.245, 18.673], [-0.544, 3.06, 20.621], [4.424, 8.427, 16.708], [0.589, 3.234, 16.598], [8.645, 4.827, 18.774], [2.181, 10.066, 20.425], [0.837, 8.376, 18.412], [0.93, 10.059, 22.01], [0.931, 6.557, 22.004], [6.181, 6.558, 22.012], [0.615, 6.491, 16.771], [1.913, 3.065, 18.334], [3.597, 8.31, 20.906], [1.836, 10.219, 18.386], [2.225, 8.311, 22.376], [7.25, 9.887, 18.205], [7.338, 6.597, 18.371], [6.068, 8.06, 18.074], [6.177, 3.058, 22.009], [8.496, 6.569, 16.692], [7.284, 3.182, 18.35], [-0.536, 4.826, 17.132], [-0.218, 1.31, 22.436], [3.087, 10.117, 16.782], [2.225, 4.808, 22.374], [8.844, 1.309, 20.909], [1.736, 10.099, 15.031], [5.033, 8.312, 22.436], [4.706, 3.058, 20.618], [2.853, 8.479, 15.023], [8.184, 1.277, 18.665], [6.116, 4.827, 15.464], [4.357, 1.347, 16.614], [2.183, 6.56, 20.42], [0.552, 10.239, 16.671], [4.709, 6.56, 20.622], [3.592, 1.308, 20.909], [-0.216, 4.811, 22.434], [5.604, 1.904, 15.129], [7.432, 10.059, 20.425], [6.18, 10.059, 22.008], [8.842, 4.809, 20.909], [7.475, 8.309, 22.382], [4.677, 4.575, 16.854], [-0.216, 8.306, 22.435], [2.105, 6.55, 18.258], [-0.558, 8.335, 16.941], [5.548, 2.692, 17.635], [0.798, 4.811, 18.626], [8.632, 6.731, 13.888], [3.647, 6.409, 16.688], [7.431, 6.559, 20.426], [-0.541, 6.558, 20.614], [5.032, 4.809, 22.433], [3.302, 1.318, 18.734], [8.449, 3.165, 16.745], [3.596, 4.808, 20.904], [5.031, 1.308, 22.435], [2.178, 3.054, 20.421], [2.223, 1.31, 22.384], [3.344, 4.809, 18.741], [7.428, 3.062, 20.424], [8.471, 9.828, 16.7], [4.711, 10.06, 20.616], [0.422, 1.429, 14.192], [8.198, 1.18, 14.093], [-0.767, 1.368, 17.098], [4.259, 2.333, 13.755], [6.583, 9.948, 13.957], [9.55, 5.09, 13.155], [0.625, 6.307, 13.87], [6.112, 5.042, 18.23], [7.318, 2.981, 15.034], [2.99, 6.304, 13.9], [1.806, 2.865, 15.023], [5.618, 10.304, 17.083], [3.189, 3.112, 16.739], [2.969, 1.204, 14.904], [7.086, 6.53, 15.067], [10.055, 8.387, 12.349], [3.255, 4.01, 14.261]]}, "notes_on_the_results": {"known_limit": "Where our DFT code holds a lanthanide's 4f shell in the core, it uses pslibrary's PAW files with an added f projector. That projector was set by agreement with VASP, so a repeat in VASP isn't wholly independent. "}, "run_times": ["melt and quench of 2 cells with the learned potential PET-MAD, 64 runs (161 atoms): 2,188 to 4,863 s each on 4 vCPUs (AMD EPYC, Intel Xeon).", "r²SCAN relaxation in our DFT code, 128 runs (161 atoms): 121 to 919 s each on 16 vCPUs (AMD EPYC, Intel Xeon).", "HSE06 single point in our DFT code, 4 runs (161 atoms): 596 to 662 s each on 16 vCPUs (AMD EPYC)."]}